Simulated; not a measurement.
{"formula": "Y5ScN6", "space_group": "C2/m", "property": "spin–orbit splittings at the band edges", "method": {"name": "r²SCAN with spin–orbit coupling", "program": "dft", "known_error": "In our tests on 11 semiconductors with no atom heavier than tellurium, r²SCAN's split-off energies were typically 5% under the measured ones (in Carrier and Wei, arXiv:cond-mat/0403409), while its gaps are usually too narrow, and its spin splittings have had only one test against measurement (Sakano et al., arXiv:1205.3005)."}, "notes": ["The bands, and so the gap, were made self-consistent with spin–orbit coupling, with no atom moved.", "The crystal has an inversion, which with time reversal keeps every level twofold, so no band's spins are split.", "Coordinates of k are in the reciprocal axes of the conventional cell."], "structure": {"cell": {"a": 5.923, "b": 10.26, "c": 5.92, "beta": 109.47}, "sites": [["Y", "2a", 0, 0, 0], ["Y", "4g", 0, 0.335, 0], ["Y", "4h", 0, 0.1669, 0.5], ["Sc", "2d", 0, 0.5, 0.5], ["N", "4i", 0.2568, 0, 0.7452], ["N", "8j", 0.2443, 0.3375, 0.7455]], "relaxed_in": "r²SCAN", "starting_structure": "a calculated one from the Alexandria database"}, "values": {"r²SCAN_gap_without_the_coupling_eV": 0.54, "r²SCAN_gap_with_the_coupling_eV": 0.52, "valence_top_at": "Γ", "conduction_bottom_at": "zone-boundary point k = (0, 1, 0)", "valence_split_off_energy_eV": 0.052, "valence_spin_splitting_meV": 0, "valence_spin_splitting_coefficient_α_eV_Å": 0, "conduction_spin_splitting_meV": 0, "conduction_spin_splitting_coefficient_α_eV_Å": 0}, "ground_state": {"method": "r²SCAN", "program": "dft", "energy_above_hull_meV_per_atom": 35, "magnetic_order": "none"}, "notes_on_the_results": {"notes": ["Without the coupling, the valence edge at Γ has three levels within 5.6 meV. With it, the second pair of levels there lies 3.9 meV lower than the first, and the third 54 meV lower. That fits one threefold level which the crystal field has split, with a split-off energy of 52 meV, though the levels' orbitals weren't examined.", "Without the coupling, the conduction edge isn't a threefold level that lies clear of the other bands, so it gets no split-off energy.", "The remaining notes are on the crystal's structure and ground state.", "At its size, the gap in r²SCAN is typically 20 to 40% too narrow, by our tests, and can be under half the real one."]}, "run_times": {"this_property": ["r²SCAN+SOC single point with band energies (12 atoms, 100 k-points, with a search for the band edges): 2.1 min on 16 vCPUs (Intel Xeon)."]}}